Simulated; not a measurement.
{"material": "Pd₃Sn on InGaAs₂(001)", "family": "metallic compounds on III–V and II–VI semiconductors", "design": {"semiconductor": "InGaAs2", "face": "(001)", "contact": "Pd3Sn"}, "name": "Pd₃Sn on InGaAs₂(001)", "semiconductor": "InGaAs2", "semiconductor_face": "(001)", "contact": "Pd3Sn", "contact_structure": "relaxed from COD 9004160", "contact_space_group": "Pm-3m", "spin": "none, so any magnetic order is left out", "terminating_element": null, "segregated_element": null, "method": "Periodic cells of alternating semiconductor and contact, each with two interfaces and its own orientation of the contact, which takes the strain. The learned potential PET-MAD chose each cell's endings and arrangement. Our DFT code then relaxed all but the semiconductor's middle in r²SCAN (PAW, 480 eV). A barrier joins r²SCAN's Fermi level to the bulk's HSE06 band edges through the electrostatic potential in that middle, with spin–orbit coupling in the valence edge. It and the interface energy are means of the cell's two interfaces. The interface energy is against the bulk semiconductor and the strained contact, whose strain energy is the learned potential's, at the chemical potentials given, and against the pure element for any added atoms. A relaxation has settled once its forces are under 0.12 eV/Å and the next step promises under 0.03 eV, or once they are under 0.35 eV/Å and two steps have gained under 0.03 eV.", "check_against_measurements": {"summary": "This method failed its comparison with measurements on such contacts. Against 47 published barriers of cleanly laid contacts on III–V crystals, nearly all pure metals and two on an antimony-covered face, it was 0.30 eV off (root mean square), and 0.19 eV too low on average. The difference between two contacts on one crystal was 0.22 eV off, which is worse than the 0.17 eV of predicting none, though the difference between two semiconductors under one metal did beat that. These compounds, the ordered alloys and interface energies are unchecked. So these values are this method's, and aren't known to be a real contact's.", "properties": {}}, "notes": ["arsenic's chemical potential is against its layers as r²SCAN relaxed them, which lie much further apart than in grey arsenic", "every interface is clean and at 0 K; the search lets the outer 3 to 4 Å of each crystal mix, which for a reactive metal can take up most or all of the contact, as that may be only 11 Å thick", "the search is short and can miss the lowest arrangement, and the barriers have no image lowering or band bending", "the k-mesh is shifted to leave out the zone's centre, so states at a band's very edge aren't sampled; a negative barrier means that the Fermi level lies in the band, and its size is rough", "VASP supplied the band edges' small steps from the k-mesh to the true extrema, and the spin–orbit shift", "InGaAs₂ is an ordered crystal, which stands for the alloy with equal parts"], "caution": "Some of these results are doubtful; see the notes after them.", "electron_barrier_eV": 0.0, "hole_barrier_eV": 0.52, "hse06_band_gap_eV": 0.52, "interface_energy_J_per_m2": 0.55, "values_are": "means over the cells", "cells_without_a_result": 0, "barrier_standard_error_eV": 0.07, "barrier_standard_error_is": "from the 0.14 eV by which such a contact's cells usually scatter", "chemical_potentials_against_the_elements_eV": {"In": -0.53, "Ga": -0.53, "As": -0.26, "Pd": -0.36, "Sn": -1.08}, "cells": [{"contact_face": "(100)", "contact_strains_percent": [3.8, 3.8], "area_angstrom2": 69.0, "formula": "As40Ga20In16Pd44Sn12", "electron_barrier_eV": -0.13, "hole_barrier_eV": 0.65, "interface_energy_J_per_m2": 0.2, "k_mesh": [4, 4, 1], "largest_force_eV_per_angstrom": 0.037, "relaxation_settled": true, "thickest_mixed_layer_angstrom": 0.0, "contact_atoms": 56, "contact_atoms_over_3.6_angstrom_from_the_semiconductors": 32, "structure_from_the_learned_potential": {"lattice_angstrom": [[8.308, 0.0, 0.0], [0.0, 8.308, 0.0], [2.069, 2.061, 40.779]], "species": ["Pd", "Pd", "Pd", "Pd", "Sn", "Sn", "Sn", "Sn", "Pd", "Pd", "Pd", "Pd", "Pd", "Pd", "Pd", "Pd", "As", "As", "As", "As", "Ga", "Ga", "Ga", "Ga", "As", "As", "As", "As", "In", "In", "In", "In", "As", "As", "As", "As", "Ga", "Ga", "Ga", "Ga", "As", "As", "As", "As", "In", "In", "In", "In", "As", "As", "As", "As", "Ga", "Ga", "Ga", "Ga", "As", "As", "As", "As", "In", "In", "In", "In", "As", "As", "As", "As", "Ga", "Ga", "Ga", "Ga", "As", "As", "As", "As", "In", "In", "In", "In", "As", "As", "As", "As", "Ga", "Ga", "Ga", "Ga", "As", "As", "As", "As", "Pd", "Pd", "Pd", "Pd", "Pd", "Pd", "Pd", "Pd", "Sn", "Sn", "Sn", "Sn", "Pd", "Pd", "Pd", "Pd", "Pd", "Pd", "Pd", "Pd", "Pd", "Pd", "Pd", "Pd", "Pd", "Sn", "Pd", "Sn", "Pd", "Sn", "Pd", "Sn", "Pd", "Pd", "Pd", "Pd", "Pd", "Pd", "Pd", "Pd"], "cartesian_positions_angstrom": [[4.162, 2.082, -16.572], [0.008, 2.08, -16.572], [4.163, 6.228, -16.572], [0.007, 6.23, -16.572], [2.083, 8.309, -16.564], [6.239, 8.308, -16.564], [6.236, 4.155, -16.562], [2.084, 4.154, -16.562], [4.159, 8.309, -14.7], [0.006, 8.309, -14.695], [0.004, 4.155, -14.691], [4.159, 4.155, -14.687], [2.082, 2.075, -14.642], [2.082, 6.23, -14.642], [6.236, 2.074, -14.642], [6.237, 6.231, -14.642], [4.159, 2.076, -13.263], [4.159, 6.237, -13.263], [0.005, 6.235, -13.263], [0.005, 2.079, -13.263], [4.158, 4.157, -11.826], [0.004, 4.156, -11.824], [0.003, 8.311, -11.822], [4.157, 8.311, -11.82], [6.235, 4.161, -10.495], [2.08, 8.315, -10.492], [2.082, 4.161, -10.495], [6.235, 0.007, -10.493], [6.231, 6.238, -8.881], [2.076, 2.086, -8.881], [6.231, 2.085, -8.882], [2.076, 6.238, -8.881], [0.0, 6.232, -7.297], [8.308, 2.078, -7.297], [4.154, 6.232, -7.297], [4.155, 2.078, -7.297], [0.0, 0.0, -5.92], [8.308, 4.154, -5.92], [4.154, 0.0, -5.92], [4.154, 4.154, -5.92], [6.231, 8.308, -4.557], [6.231, 4.154, -4.557], [2.077, 0.0, -4.557], [2.077, 4.154, -4.557], [6.231, 6.231, -2.96], [6.231, 2.077, -2.96], [2.077, 6.231, -2.96], [2.077, 2.077, -2.96], [0.0, 6.231, -1.363], [8.308, 2.077, -1.363], [4.154, 6.231, -1.363], [4.154, 2.077, -1.363], [0.0, 0.0, 0.0], [8.308, 4.154, 0.0], [4.154, 0.0, 0.0], [4.154, 4.154, 0.0], [6.231, 8.308, 1.363], [6.231, 4.154, 1.363], [2.077, 0.0, 1.363], [2.077, 4.154, 1.363], [6.231, 6.231, 2.96], [6.231, 2.077, 2.96], [2.077, 6.231, 2.96], [2.077, 2.077, 2.96], [0.0, 6.231, 4.557], [8.308, 2.077, 4.557], [4.154, 6.231, 4.557], [4.154, 2.077, 4.557], [0.0, 0.0, 5.92], [8.308, 4.154, 5.92], [4.154, 0.0, 5.92], [4.154, 4.154, 5.92], [6.232, 8.304, 7.299], [6.232, 4.149, 7.299], [2.077, -0.004, 7.299], [2.077, 4.15, 7.299], [6.228, 2.072, 8.882], [2.073, 2.073, 8.882], [6.229, 6.227, 8.882], [2.073, 6.227, 8.882], [4.151, 2.066, 10.495], [4.151, 6.219, 10.494], [-0.003, 2.065, 10.497], [8.305, 6.22, 10.497], [4.157, 8.296, 11.821], [4.157, 4.142, 11.823], [0.003, 4.142, 11.825], [0.003, 8.296, 11.828], [2.077, 4.14, 13.262], [2.08, 8.294, 13.262], [6.227, 8.294, 13.262], [6.229, 4.14, 13.262], [6.228, 2.064, 14.637], [2.076, 6.218, 14.637], [2.076, 2.063, 14.637], [6.229, 6.218, 14.637], [-0.002, 8.294, 14.682], [-0.002, 4.139, 14.688], [4.152, 4.139, 14.691], [4.152, 8.293, 14.696], [-0.002, 6.218, 16.56], [-0.003, 2.062, 16.56], [4.152, 2.064, 16.561], [4.152, 6.216, 16.561], [6.232, 8.295, 16.569], [2.069, 8.294, 16.569], [6.229, 4.141, 16.569], [2.072, 4.141, 16.569], [4.153, 4.14, 18.469], [6.229, 2.063, 18.475], [4.153, 8.294, 18.467], [6.23, 6.217, 18.475], [-0.001, 4.14, 18.47], [2.076, 2.062, 18.475], [-0.001, 8.294, 18.472], [2.076, 6.217, 18.475], [6.229, 4.139, 20.388], [4.153, 2.061, 20.388], [6.228, 8.295, 20.388], [4.153, 6.216, 20.388], [2.076, 4.139, 20.388], [-0.001, 2.062, 20.388], [2.077, 8.294, 20.388], [-0.001, 6.216, 20.388], [4.155, 4.14, 22.3], [6.23, 2.062, 22.309], [4.155, 8.294, 22.301], [6.23, 6.216, 22.305], [0.0, 4.14, 22.3], [2.076, 2.062, 22.308], [0.001, 8.294, 22.299], [2.076, 6.216, 22.306]]}, "structure_relaxed_in_r2scan": {"lattice_angstrom": [[8.308, 0.0, 0.0], [0.0, 8.308, 0.0], [2.074, 2.061, 40.73]], "species": ["Pd", "Pd", "Pd", "Pd", "Sn", "Sn", "Sn", "Sn", "Pd", "Pd", "Pd", "Pd", "Pd", "Pd", "Pd", "Pd", "As", "As", "As", "As", "Ga", "Ga", "Ga", "Ga", "As", "As", "As", "As", "In", "In", "In", "In", "As", "As", "As", "As", "Ga", "Ga", "Ga", "Ga", "As", "As", "As", "As", "In", "In", "In", "In", "As", "As", "As", "As", "Ga", "Ga", "Ga", "Ga", "As", "As", "As", "As", "In", "In", "In", "In", "As", "As", "As", "As", "Ga", "Ga", "Ga", "Ga", "As", "As", "As", "As", "In", "In", "In", "In", "As", "As", "As", "As", "Ga", "Ga", "Ga", "Ga", "As", "As", "As", "As", "Pd", "Pd", "Pd", "Pd", "Pd", "Pd", "Pd", "Pd", "Sn", "Sn", "Sn", "Sn", "Pd", "Pd", "Pd", "Pd", "Pd", "Pd", "Pd", "Pd", "Pd", "Pd", "Pd", "Pd", "Pd", "Sn", "Pd", "Sn", "Pd", "Sn", "Pd", "Sn", "Pd", "Pd", "Pd", "Pd", "Pd", "Pd", "Pd", "Pd"], "cartesian_positions_angstrom": [[4.157, 2.082, -16.563], [0.003, 2.079, -16.563], [4.158, 6.229, -16.563], [0.002, 6.232, -16.563], [2.079, 8.31, -16.551], [6.235, 8.309, -16.551], [6.233, 4.156, -16.55], [2.08, 4.155, -16.55], [4.156, 8.31, -14.677], [0.002, 8.31, -14.673], [0.002, 4.155, -14.672], [4.156, 4.155, -14.668], [2.08, 2.078, -14.621], [2.079, 6.232, -14.622], [6.234, 2.078, -14.622], [6.234, 6.233, -14.621], [4.156, 2.076, -13.241], [4.156, 6.235, -13.241], [0.003, 6.233, -13.241], [0.002, 2.078, -13.241], [4.156, 4.156, -11.858], [0.001, 4.156, -11.856], [0.002, 8.31, -11.856], [4.156, 8.31, -11.854], [6.232, 4.156, -10.497], [2.078, 8.31, -10.496], [2.079, 4.156, -10.497], [6.233, 0.002, -10.496], [6.231, 6.233, -8.898], [2.077, 2.08, -8.898], [6.231, 2.08, -8.898], [2.077, 6.233, -8.898], [-0.0, 6.231, -7.289], [8.308, 2.077, -7.289], [4.154, 6.231, -7.289], [4.154, 2.077, -7.289], [0.0, 0.0, -5.92], [8.308, 4.154, -5.92], [4.154, 0.0, -5.92], [4.154, 4.154, -5.92], [6.231, 8.308, -4.557], [6.231, 4.154, -4.557], [2.077, 0.0, -4.557], [2.077, 4.154, -4.557], [6.231, 6.231, -2.96], [6.231, 2.077, -2.96], [2.077, 6.231, -2.96], [2.077, 2.077, -2.96], [0.0, 6.231, -1.363], [8.308, 2.077, -1.363], [4.154, 6.231, -1.363], [4.154, 2.077, -1.363], [0.0, 0.0, 0.0], [8.308, 4.154, 0.0], [4.154, 0.0, 0.0], [4.154, 4.154, 0.0], [6.231, 8.308, 1.363], [6.231, 4.154, 1.363], [2.077, 0.0, 1.363], [2.077, 4.154, 1.363], [6.231, 6.231, 2.96], [6.231, 2.077, 2.96], [2.077, 6.231, 2.96], [2.077, 2.077, 2.96], [0.0, 6.231, 4.557], [8.308, 2.077, 4.557], [4.154, 6.231, 4.557], [4.154, 2.077, 4.557], [0.0, 0.0, 5.92], [8.308, 4.154, 5.92], [4.154, 0.0, 5.92], [4.154, 4.154, 5.92], [6.231, 8.305, 7.292], [6.231, 4.151, 7.292], [2.077, -0.003, 7.293], [2.077, 4.151, 7.292], [6.23, 2.073, 8.904], [2.075, 2.073, 8.904], [6.23, 6.227, 8.904], [2.075, 6.227, 8.904], [4.153, 2.069, 10.504], [4.153, 6.222, 10.504], [-0.001, 2.068, 10.505], [8.307, 6.223, 10.505], [4.154, 8.299, 11.865], [4.154, 4.145, 11.867], [-0.0, 4.145, 11.867], [-0.0, 8.299, 11.869], [2.076, 4.141, 13.254], [2.079, 8.295, 13.254], [6.228, 8.295, 13.254], [6.23, 4.14, 13.254], [6.23, 2.064, 14.636], [2.076, 6.218, 14.635], [2.076, 2.064, 14.636], [6.23, 6.218, 14.635], [-0.001, 8.295, 14.682], [-0.001, 4.141, 14.687], [4.153, 4.141, 14.687], [4.153, 8.295, 14.692], [-0.002, 6.218, 16.567], [-0.001, 2.062, 16.567], [4.153, 2.064, 16.568], [4.153, 6.216, 16.568], [6.234, 8.294, 16.58], [2.072, 8.294, 16.58], [6.23, 4.141, 16.58], [2.075, 4.141, 16.58], [4.153, 4.14, 18.468], [6.23, 2.063, 18.465], [4.153, 8.294, 18.465], [6.23, 6.217, 18.467], [-0.001, 4.14, 18.468], [2.076, 2.063, 18.466], [-0.001, 8.294, 18.471], [2.076, 6.217, 18.466], [6.231, 4.138, 20.376], [4.154, 2.062, 20.375], [6.229, 8.295, 20.376], [4.153, 6.217, 20.375], [2.076, 4.139, 20.376], [-0.001, 2.063, 20.375], [2.078, 8.294, 20.376], [-0.0, 6.216, 20.375], [4.154, 4.139, 22.284], [6.23, 2.062, 22.285], [4.154, 8.293, 22.286], [6.23, 6.216, 22.28], [-0.001, 4.139, 22.285], [2.076, 2.062, 22.282], [-0.001, 8.293, 22.283], [2.076, 6.216, 22.282]]}}, {"contact_face": "(110)", "contact_strains_percent": [3.8, -2.1], "area_angstrom2": 69.0, "formula": "As31Ga19In17Pd44Sn12", "electron_barrier_eV": -0.01, "hole_barrier_eV": 0.53, "interface_energy_J_per_m2": 0.65, "rough_electron_barriers_at_the_semiconductors_upper_and_lower_faces_from_the_field_in_its_middle_eV": [-0.15, 0.12], "depth_of_the_deepest_atom_whose_bonding_differs_from_the_bulks_angstrom": 4.3, "k_mesh": [4, 2, 1], "largest_force_eV_per_angstrom": 0.065, "relaxation_settled": true, "thickest_mixed_layer_angstrom": 2.2, "contact_atoms": 56, "contact_atoms_over_3.6_angstrom_from_the_semiconductors": 25, "structure_from_the_learned_potential": {"lattice_angstrom": [[4.154, 4.154, 0.0], [-8.308, 8.308, 0.0], [2.089, -0.085, 37.343]], "species": ["Pd", "Pd", "Pd", "Pd", "Pd", "Pd", "Sn", "Pd", "Sn", "Sn", "Pd", "Pd", "Ga", "Ga", "Pd", "Pd", "Ga", "Pd", "Pd", "Pd", "Pd", "Pd", "As", "As", "As", "In", "In", "In", "In", "As", "As", "As", "As", "Ga", "Ga", "Ga", "Ga", "As", "As", "As", "As", "In", "In", "In", "In", "As", "As", "As", "As", "Ga", "Ga", "Ga", "Ga", "As", "As", "As", "As", "In", "In", "In", "In", "As", "As", "As", "As", "Ga", "Ga", "Ga", "Ga", "As", "As", "As", "As", "In", "In", "In", "In", "As", "As", "As", "As", "Pd", "Ga", "Pd", "Ga", "In", "Ga", "Pd", "Pd", "Pd", "Pd", "Pd", "Ga", "Pd", "Sn", "Pd", "Sn", "Pd", "Sn", "Pd", "Pd", "Pd", "Pd", "Pd", "Pd", "Pd", "Sn", "Pd", "Sn", "Pd", "Sn", "Pd", "Pd", "Pd", "Pd", "Pd", "Pd", "Pd", "Sn", "Pd", "Sn", "Pd", "Sn"], "cartesian_positions_angstrom": [[-1.828, 1.967, -15.389], [0.302, 4.1, -15.396], [-2.378, 6.658, -15.373], [-7.366, 7.467, -15.237], [-5.33, 9.567, -15.241], [-4.501, 4.532, -15.218], [-2.917, 9.149, -14.039], [-4.779, 7.029, -14.123], [2.724, 3.617, -13.902], [-0.073, 6.354, -13.898], [0.475, 1.827, -13.893], [-1.976, 4.307, -13.743], [-6.388, 8.401, -13.02], [-3.982, 5.252, -12.634], [2.158, 5.828, -12.529], [-2.295, 7.151, -12.424], [-0.301, 3.372, -12.005], [-2.08, 10.173, -11.716], [1.982, 2.274, -11.538], [-8.238, 8.326, -11.336], [-0.265, 5.688, -11.146], [-2.624, 4.045, -10.883], [-5.68, 8.249, -10.565], [-1.033, 8.141, -10.504], [1.87, 4.523, -10.444], [-2.06, 5.842, -8.99], [-2.077, 10.252, -8.912], [2.008, 2.058, -8.86], [-2.178, 2.521, -8.772], [-0.083, 6.224, -7.237], [-4.12, 6.231, -7.34], [-4.168, 10.375, -7.329], [-0.049, 2.09, -7.28], [0.0, 8.308, -5.92], [-4.154, 8.308, -5.92], [0.0, 0.0, -5.92], [0.0, 4.154, -5.92], [-2.077, 8.308, -4.557], [-6.231, 8.308, -4.557], [2.077, 4.154, -4.557], [-2.077, 4.154, -4.557], [-2.077, 6.231, -2.96], [-6.231, 6.231, -2.96], [2.077, 2.077, -2.96], [2.077, 6.231, -2.96], [0.0, 6.231, -1.363], [-4.154, 6.231, -1.363], [-4.154, 10.385, -1.363], [0.0, 2.077, -1.363], [0.0, 8.308, 0.0], [-4.154, 8.308, 0.0], [0.0, 0.0, 0.0], [0.0, 4.154, 0.0], [-2.077, 8.308, 1.363], [-6.231, 8.308, 1.363], [2.077, 4.154, 1.363], [-2.077, 4.154, 1.363], [-2.077, 6.231, 2.96], [-6.231, 6.231, 2.96], [2.077, 2.077, 2.96], [2.077, 6.231, 2.96], [0.0, 6.231, 4.557], [-4.154, 6.231, 4.557], [-4.154, 10.385, 4.557], [0.0, 2.077, 4.557], [0.0, 8.308, 5.92], [-4.154, 8.308, 5.92], [0.0, 0.0, 5.92], [0.0, 4.154, 5.92], [-2.07, 8.257, 7.292], [-6.247, 8.299, 7.272], [2.06, 4.286, 7.303], [-2.044, 4.068, 7.345], [1.976, 2.152, 8.726], [-2.077, 10.361, 8.83], [-2.016, 6.162, 8.887], [2.064, 6.232, 9.116], [-4.252, 10.29, 10.343], [-4.147, 6.118, 10.432], [0.282, 1.709, 10.791], [-0.18, 6.455, 10.847], [1.927, 3.504, 11.443], [-4.109, 8.238, 11.606], [-1.954, 2.193, 11.812], [-0.413, 4.26, 12.016], [-7.333, 7.757, 12.142], [-0.688, 8.992, 12.46], [-0.37, 6.658, 13.382], [0.439, 2.126, 13.472], [-2.426, 4.555, 13.495], [-2.989, 9.316, 13.513], [-5.183, 7.358, 13.62], [2.669, 4.409, 13.64], [-3.572, 11.818, 14.819], [-2.747, 6.954, 14.875], [1.994, 6.372, 14.935], [-5.552, 9.74, 14.89], [-4.793, 4.95, 14.993], [-0.138, 4.291, 15.066], [2.333, 3.874, 16.23], [0.315, 1.782, 16.288], [-0.412, 6.679, 16.326], [-3.142, 9.438, 16.337], [-2.482, 4.598, 16.452], [-5.261, 7.362, 16.407], [-5.554, 9.802, 17.718], [-3.507, 11.852, 17.725], [-0.031, 4.242, 17.808], [2.05, 6.307, 17.726], [-2.82, 7.054, 17.745], [-0.759, 9.112, 17.803], [-3.166, 9.474, 19.21], [-5.229, 7.396, 19.225], [2.421, 3.89, 19.118], [0.345, 1.798, 19.12], [-0.376, 6.709, 19.148], [-2.46, 4.653, 19.242], [-3.5, 11.882, 20.611], [-5.612, 9.814, 20.593], [2.064, 6.338, 20.475], [-0.029, 4.23, 20.592], [-0.734, 9.102, 20.632], [-2.796, 7.036, 20.526]]}, "structure_relaxed_in_r2scan": {"lattice_angstrom": [[4.154, 4.154, 0.0], [-8.308, 8.308, 0.0], [2.098, -0.093, 37.366]], "species": ["Pd", "Pd", "Pd", "Pd", "Pd", "Pd", "Sn", "Pd", "Sn", "Sn", "Pd", "Pd", "Ga", "Ga", "Pd", "Pd", "Ga", "Pd", "Pd", "Pd", "Pd", "Pd", "As", "As", "As", "In", "In", "In", "In", "As", "As", "As", "As", "Ga", "Ga", "Ga", "Ga", "As", "As", "As", "As", "In", "In", "In", "In", "As", "As", "As", "As", "Ga", "Ga", "Ga", "Ga", "As", "As", "As", "As", "In", "In", "In", "In", "As", "As", "As", "As", "Ga", "Ga", "Ga", "Ga", "As", "As", "As", "As", "In", "In", "In", "In", "As", "As", "As", "As", "Pd", "Ga", "Pd", "Ga", "In", "Ga", "Pd", "Pd", "Pd", "Pd", "Pd", "Ga", "Pd", "Sn", "Pd", "Sn", "Pd", "Sn", "Pd", "Pd", "Pd", "Pd", "Pd", "Pd", "Pd", "Sn", "Pd", "Sn", "Pd", "Sn", "Pd", "Pd", "Pd", "Pd", "Pd", "Pd", "Pd", "Sn", "Pd", "Sn", "Pd", "Sn"], "cartesian_positions_angstrom": [[-1.844, 1.992, -15.389], [0.284, 4.112, -15.429], [-2.396, 6.639, -15.42], [-7.373, 7.469, -15.24], [-5.33, 9.56, -15.258], [-4.518, 4.52, -15.221], [-2.922, 9.159, -14.078], [-4.78, 7.028, -14.111], [2.703, 3.627, -13.95], [-0.052, 6.337, -13.933], [0.481, 1.853, -13.911], [-1.978, 4.33, -13.713], [-6.413, 8.409, -13.007], [-4.013, 5.216, -12.609], [2.178, 5.8, -12.544], [-2.302, 7.142, -12.506], [-0.324, 3.362, -11.946], [-2.138, 10.155, -11.734], [1.984, 2.31, -11.548], [-8.203, 8.365, -11.258], [-0.288, 5.71, -11.19], [-2.665, 4.014, -10.867], [-5.642, 8.245, -10.585], [-1.122, 8.123, -10.484], [1.862, 4.533, -10.42], [-2.027, 5.788, -8.971], [-2.073, 10.248, -8.927], [2.001, 2.03, -8.883], [-2.164, 2.514, -8.755], [-0.077, 6.221, -7.209], [-4.117, 6.236, -7.337], [-4.166, 10.379, -7.329], [-0.038, 2.085, -7.262], [0.0, 8.308, -5.92], [-4.154, 8.308, -5.92], [0.0, 0.0, -5.92], [0.0, 4.154, -5.92], [-2.077, 8.308, -4.557], [-6.231, 8.308, -4.557], [2.077, 4.154, -4.557], [-2.077, 4.154, -4.557], [-2.077, 6.231, -2.96], [-6.231, 6.231, -2.96], [2.077, 2.077, -2.96], [2.077, 6.231, -2.96], [0.0, 6.231, -1.363], [-4.154, 6.231, -1.363], [-4.154, 10.385, -1.363], [0.0, 2.077, -1.363], [0.0, 8.308, 0.0], [-4.154, 8.308, 0.0], [0.0, 0.0, 0.0], [0.0, 4.154, 0.0], [-2.077, 8.308, 1.363], [-6.231, 8.308, 1.363], [2.077, 4.154, 1.363], [-2.077, 4.154, 1.363], [-2.077, 6.231, 2.96], [-6.231, 6.231, 2.96], [2.077, 2.077, 2.96], [2.077, 6.231, 2.96], [0.0, 6.231, 4.557], [-4.154, 6.231, 4.557], [-4.154, 10.385, 4.557], [0.0, 2.077, 4.557], [0.0, 8.308, 5.92], [-4.154, 8.308, 5.92], [0.0, 0.0, 5.92], [0.0, 4.154, 5.92], [-2.068, 8.262, 7.279], [-6.247, 8.31, 7.255], [2.061, 4.299, 7.275], [-2.049, 4.076, 7.33], [1.993, 2.174, 8.714], [-2.069, 10.371, 8.823], [-2.034, 6.168, 8.89], [2.077, 6.234, 9.12], [-4.252, 10.288, 10.295], [-4.147, 6.137, 10.412], [0.256, 1.725, 10.698], [-0.178, 6.399, 10.822], [1.915, 3.432, 11.504], [-4.129, 8.261, 11.623], [-1.963, 2.133, 11.827], [-0.447, 4.21, 11.95], [-7.416, 7.772, 12.124], [-0.667, 9.024, 12.456], [-0.382, 6.692, 13.373], [0.461, 2.15, 13.548], [-2.398, 4.547, 13.522], [-2.977, 9.313, 13.543], [-5.231, 7.364, 13.613], [2.691, 4.4, 13.666], [-3.568, 11.823, 14.853], [-2.773, 6.959, 14.861], [1.981, 6.352, 14.948], [-5.512, 9.714, 14.91], [-4.771, 4.972, 15.001], [-0.142, 4.317, 15.057], [2.305, 3.845, 16.228], [0.299, 1.782, 16.332], [-0.436, 6.684, 16.308], [-3.113, 9.438, 16.377], [-2.462, 4.577, 16.469], [-5.25, 7.381, 16.424], [-5.54, 9.812, 17.738], [-3.5, 11.858, 17.724], [-0.017, 4.241, 17.805], [2.043, 6.303, 17.725], [-2.83, 7.035, 17.753], [-0.75, 9.108, 17.804], [-3.16, 9.484, 19.235], [-5.227, 7.388, 19.243], [2.44, 3.902, 19.131], [0.35, 1.799, 19.139], [-0.361, 6.713, 19.12], [-2.444, 4.666, 19.262], [-3.496, 11.884, 20.636], [-5.624, 9.809, 20.576], [2.066, 6.35, 20.477], [-0.019, 4.219, 20.574], [-0.722, 9.1, 20.636], [-2.776, 7.047, 20.517]]}}, {"contact_face": "(100)", "contact_strains_percent": [3.8, 3.8], "area_angstrom2": 86.3, "formula": "As45Ga25In20Pd56Sn15", "electron_barrier_eV": 0.09, "hole_barrier_eV": 0.43, "interface_energy_J_per_m2": 0.6, "depth_of_the_deepest_atom_whose_bonding_differs_from_the_bulks_angstrom": 4.2, "k_mesh": [4, 4, 1], "largest_force_eV_per_angstrom": 0.062, "relaxation_settled": true, "thickest_mixed_layer_angstrom": 1.8, "contact_atoms": 71, "contact_atoms_over_3.6_angstrom_from_the_semiconductors": 39, "structure_from_the_learned_potential": {"lattice_angstrom": [[4.154, 8.308, 0.0], [-8.308, 4.154, 0.0], [-0.405, -4.936, 39.158]], "species": ["Sn", "Pd", "Pd", "Sn", "Sn", "Pd", "Pd", "Sn", "Sn", "Pd", "Pd", "Pd", "Pd", "Pd", "Pd", "Pd", "Pd", "Pd", "Pd", "Pd", "As", "As", "As", "Ga", "Ga", "Ga", "As", "As", "Ga", "Ga", "Ga", "As", "As", "As", "As", "As", "In", "In", "In", "In", "In", "As", "As", "As", "As", "As", "Ga", "Ga", "Ga", "Ga", "Ga", "As", "As", "As", "As", "As", "In", "In", "In", "In", "In", "As", "As", "As", "As", "As", "Ga", "Ga", "Ga", "Ga", "Ga", "As", "As", "As", "As", "As", "In", "In", "In", "In", "In", "As", "As", "As", "As", "As", "Ga", "Ga", "Ga", "Ga", "Ga", "As", "As", "As", "As", "As", "In", "In", "In", "In", "In", "As", "As", "As", "Pd", "As", "As", "Pd", "Pd", "Ga", "Ga", "Ga", "Pd", "Pd", "Ga", "Pd", "Pd", "Pd", "Pd", "Pd", "Pd", "Sn", "Pd", "Pd", "Sn", "Sn", "Sn", "Pd", "Pd", "Sn", "Pd", "Pd", "Pd", "Pd", "Pd", "Pd", "Pd", "Pd", "Pd", "Pd", "Pd", "Pd", "Pd", "Pd", "Pd", "Pd", "Sn", "Sn", "Sn", "Sn", "Sn", "Pd", "Pd", "Pd", "Pd", "Pd", "Pd", "Pd", "Pd", "Pd", "Pd"], "cartesian_positions_angstrom": [[2.116, 6.258, -16.741], [-3.288, 10.168, -16.73], [-0.908, 6.576, -16.709], [-0.404, 9.777, -16.664], [-3.767, 7.015, -16.684], [-1.353, 1.044, -16.623], [1.465, 3.218, -16.642], [-6.988, 4.626, -16.648], [-1.24, 3.829, -16.627], [-4.166, 4.28, -16.555], [0.917, 7.98, -15.129], [-5.07, 8.739, -14.989], [-2.085, 8.387, -14.986], [-4.512, 11.663, -14.7], [0.426, 5.065, -14.669], [-5.519, 5.933, -14.567], [-2.782, 2.608, -14.644], [-2.439, 5.586, -14.506], [-1.698, 11.187, -14.508], [0.019, 2.165, -14.186], [-0.637, 6.98, -13.533], [-3.475, 9.794, -13.482], [2.384, 8.994, -13.41], [1.747, 3.657, -13.112], [-1.296, 3.967, -12.972], [-6.914, 4.546, -12.955], [-4.297, 2.351, -12.747], [-3.979, 6.065, -12.724], [-3.881, 8.228, -11.543], [-0.112, 8.474, -11.551], [-4.116, 4.193, -11.174], [-6.163, 8.321, -10.683], [2.165, 8.296, -10.7], [-6.448, 4.197, -10.484], [-1.795, 4.106, -10.476], [-2.0, 8.321, -10.11], [2.042, 6.282, -9.032], [-6.28, 6.314, -8.955], [-2.033, 1.955, -8.958], [-2.019, 6.112, -8.762], [-2.138, 10.508, -8.744], [-4.11, 2.108, -7.309], [-4.194, 6.212, -7.316], [-4.26, 10.392, -7.286], [-0.004, 2.081, -7.292], [0.078, 6.213, -7.266], [-4.154, 4.154, -5.92], [-4.154, 8.308, -5.92], [0.0, 0.0, -5.92], [0.0, 4.154, -5.92], [0.0, 8.308, -5.92], [-6.231, 4.154, -4.557], [2.077, 4.154, -4.557], [2.077, 8.308, -4.557], [-2.077, 4.154, -4.557], [-2.077, 8.308, -4.557], [-2.077, 10.385, -2.96], [-6.231, 6.231, -2.96], [2.077, 6.231, -2.96], [-2.077, 2.077, -2.96], [-2.077, 6.231, -2.96], [-4.154, 2.077, -1.363], [-4.154, 6.231, -1.363], [-4.154, 10.385, -1.363], [0.0, 2.077, -1.363], [0.0, 6.231, -1.363], [-4.154, 4.154, 0.0], [-4.154, 8.308, 0.0], [0.0, 0.0, 0.0], [0.0, 4.154, 0.0], [0.0, 8.308, 0.0], [-6.231, 4.154, 1.363], [2.077, 4.154, 1.363], [2.077, 8.308, 1.363], [-2.077, 4.154, 1.363], [-2.077, 8.308, 1.363], [-2.077, 10.385, 2.96], [-6.231, 6.231, 2.96], [2.077, 6.231, 2.96], [-2.077, 2.077, 2.96], [-2.077, 6.231, 2.96], [-4.154, 2.077, 4.557], [-4.154, 6.231, 4.557], [-4.154, 10.385, 4.557], [0.0, 2.077, 4.557], [0.0, 6.231, 4.557], [-4.154, 4.154, 5.92], [-4.154, 8.308, 5.92], [0.0, 0.0, 5.92], [0.0, 4.154, 5.92], [0.0, 8.308, 5.92], [-6.248, 4.041, 7.31], [2.054, 4.153, 7.274], [2.088, 8.223, 7.347], [-2.087, 4.124, 7.24], [-2.03, 8.247, 7.325], [2.398, 6.127, 8.991], [-6.39, 6.163, 8.81], [-2.137, 2.059, 8.858], [-1.986, 6.126, 8.927], [-2.003, 10.267, 9.008], [-4.28, 6.889, 10.19], [-0.08, 2.767, 10.416], [-4.076, 2.632, 10.627], [-3.988, 9.252, 10.784], [0.002, 7.247, 10.927], [-3.345, 11.689, 11.088], [-0.892, 4.97, 11.143], [2.481, 7.191, 11.431], [-3.41, 5.079, 11.624], [-1.347, 1.317, 12.1], [2.241, 4.735, 12.201], [0.284, 9.186, 12.385], [-2.043, 7.212, 12.516], [-2.245, 9.699, 12.58], [-4.896, 6.806, 12.728], [-5.332, 3.716, 12.797], [0.477, 3.01, 12.911], [-2.429, 3.358, 13.01], [0.574, 6.219, 13.233], [-8.092, 4.036, 13.381], [-6.424, 5.586, 14.729], [2.206, 4.337, 14.758], [-3.656, 5.188, 14.73], [2.456, 7.166, 14.894], [-0.878, 4.649, 14.798], [-3.388, 7.933, 14.863], [-2.649, 10.532, 14.911], [-0.609, 7.965, 14.898], [-4.069, 2.244, 14.899], [-1.327, 1.664, 14.83], [-4.991, 6.76, 16.789], [0.778, 5.919, 16.585], [-1.606, 9.254, 17.085], [0.112, 0.092, 16.579], [-2.438, 3.46, 16.745], [-2.058, 6.354, 16.744], [-4.543, 9.676, 16.805], [1.274, 8.822, 16.834], [-5.336, 3.884, 16.695], [0.442, 2.984, 16.596], [-3.723, 5.076, 18.688], [1.948, 4.282, 18.614], [-0.31, 7.426, 18.682], [-2.878, 11.082, 18.661], [-1.123, 1.795, 18.655], [-3.325, 7.942, 18.666], [2.535, 7.189, 18.624], [-4.072, 2.271, 18.703], [-6.664, 5.528, 18.662], [-0.784, 4.65, 18.675], [-5.023, 6.782, 20.526], [0.914, 5.936, 20.681], [-1.643, 9.245, 20.492], [0.022, 0.104, 20.613], [-2.44, 3.444, 20.628], [-2.033, 6.373, 20.553], [-4.537, 9.66, 20.384], [1.247, 8.822, 20.501], [-5.368, 3.799, 20.672], [0.437, 3.078, 20.729]]}, "structure_relaxed_in_r2scan": {"lattice_angstrom": [[4.154, 8.308, 0.0], [-8.308, 4.154, 0.0], [-0.398, -4.958, 39.171]], "species": ["Sn", "Pd", "Pd", "Sn", "Sn", "Pd", "Pd", "Sn", "Sn", "Pd", "Pd", "Pd", "Pd", "Pd", "Pd", "Pd", "Pd", "Pd", "Pd", "Pd", "As", "As", "As", "Ga", "Ga", "Ga", "As", "As", "Ga", "Ga", "Ga", "As", "As", "As", "As", "As", "In", "In", "In", "In", "In", "As", "As", "As", "As", "As", "Ga", "Ga", "Ga", "Ga", "Ga", "As", "As", "As", "As", "As", "In", "In", "In", "In", "In", "As", "As", "As", "As", "As", "Ga", "Ga", "Ga", "Ga", "Ga", "As", "As", "As", "As", "As", "In", "In", "In", "In", "In", "As", "As", "As", "As", "As", "Ga", "Ga", "Ga", "Ga", "Ga", "As", "As", "As", "As", "As", "In", "In", "In", "In", "In", "As", "As", "As", "Pd", "As", "As", "Pd", "Pd", "Ga", "Ga", "Ga", "Pd", "Pd", "Ga", "Pd", "Pd", "Pd", "Pd", "Pd", "Pd", "Sn", "Pd", "Pd", "Sn", "Sn", "Sn", "Pd", "Pd", "Sn", "Pd", "Pd", "Pd", "Pd", "Pd", "Pd", "Pd", "Pd", "Pd", "Pd", "Pd", "Pd", "Pd", "Pd", "Pd", "Pd", "Sn", "Sn", "Sn", "Sn", "Sn", "Pd", "Pd", "Pd", "Pd", "Pd", "Pd", "Pd", "Pd", "Pd", "Pd"], "cartesian_positions_angstrom": [[2.121, 6.289, -16.742], [-3.306, 10.191, -16.737], [-0.899, 6.602, -16.705], [-0.422, 9.786, -16.669], [-3.765, 7.034, -16.704], [-1.352, 1.055, -16.639], [1.486, 3.25, -16.679], [-6.994, 4.652, -16.681], [-1.221, 3.843, -16.685], [-4.186, 4.319, -16.588], [0.93, 8.008, -15.12], [-5.068, 8.751, -15.006], [-2.095, 8.407, -14.973], [-4.522, 11.715, -14.658], [0.448, 5.072, -14.683], [-5.532, 5.929, -14.594], [-2.788, 2.667, -14.729], [-2.418, 5.585, -14.543], [-1.723, 11.21, -14.544], [0.019, 2.217, -14.267], [-0.639, 6.974, -13.542], [-3.483, 9.812, -13.476], [2.363, 9.113, -13.402], [1.772, 3.649, -13.135], [-1.278, 3.98, -12.972], [-6.956, 4.575, -12.963], [-4.287, 2.313, -12.779], [-3.974, 6.075, -12.735], [-3.855, 8.222, -11.546], [-0.084, 8.456, -11.549], [-4.113, 4.176, -11.208], [-6.143, 8.319, -10.694], [2.176, 8.251, -10.663], [-6.432, 4.179, -10.478], [-1.809, 4.087, -10.458], [-1.978, 8.313, -10.098], [2.026, 6.268, -9.004], [-6.266, 6.306, -8.969], [-2.047, 1.919, -8.951], [-2.034, 6.103, -8.759], [-2.138, 10.499, -8.732], [-4.112, 2.104, -7.291], [-4.202, 6.214, -7.302], [-4.264, 10.381, -7.268], [0.002, 2.081, -7.293], [0.062, 6.204, -7.246], [-4.154, 4.154, -5.92], [-4.154, 8.308, -5.92], [0.0, 0.0, -5.92], [0.0, 4.154, -5.92], [0.0, 8.308, -5.92], [-6.231, 4.154, -4.557], [2.077, 4.154, -4.557], [2.077, 8.308, -4.557], [-2.077, 4.154, -4.557], [-2.077, 8.308, -4.557], [-2.077, 10.385, -2.96], [-6.231, 6.231, -2.96], [2.077, 6.231, -2.96], [-2.077, 2.077, -2.96], [-2.077, 6.231, -2.96], [-4.154, 2.077, -1.363], [-4.154, 6.231, -1.363], [-4.154, 10.385, -1.363], [0.0, 2.077, -1.363], [0.0, 6.231, -1.363], [-4.154, 4.154, 0.0], [-4.154, 8.308, 0.0], [0.0, 0.0, 0.0], [0.0, 4.154, 0.0], [0.0, 8.308, 0.0], [-6.231, 4.154, 1.363], [2.077, 4.154, 1.363], [2.077, 8.308, 1.363], [-2.077, 4.154, 1.363], [-2.077, 8.308, 1.363], [-2.077, 10.385, 2.96], [-6.231, 6.231, 2.96], [2.077, 6.231, 2.96], [-2.077, 2.077, 2.96], [-2.077, 6.231, 2.96], [-4.154, 2.077, 4.557], [-4.154, 6.231, 4.557], [-4.154, 10.385, 4.557], [0.0, 2.077, 4.557], [0.0, 6.231, 4.557], [-4.154, 4.154, 5.92], [-4.154, 8.308, 5.92], [0.0, 0.0, 5.92], [0.0, 4.154, 5.92], [0.0, 8.308, 5.92], [-6.249, 4.033, 7.311], [2.05, 4.146, 7.258], [2.087, 8.233, 7.342], [-2.083, 4.128, 7.231], [-2.024, 8.25, 7.304], [2.329, 6.122, 9.006], [-6.376, 6.158, 8.811], [-2.122, 2.07, 8.864], [-1.945, 6.133, 8.925], [-2.029, 10.254, 9.032], [-4.238, 6.903, 10.123], [-0.067, 2.726, 10.413], [-4.077, 2.672, 10.58], [-4.03, 9.26, 10.758], [-0.015, 7.231, 10.945], [-3.333, 11.66, 11.147], [-0.901, 4.944, 11.16], [2.456, 7.212, 11.454], [-3.441, 5.094, 11.617], [-1.3, 1.318, 12.108], [2.206, 4.744, 12.186], [0.308, 9.196, 12.346], [-2.05, 7.193, 12.562], [-2.214, 9.68, 12.56], [-4.878, 6.837, 12.703], [-5.315, 3.714, 12.822], [0.466, 3.026, 12.963], [-2.458, 3.338, 12.973], [0.559, 6.199, 13.286], [-8.085, 4.032, 13.428], [-6.396, 5.6, 14.723], [2.225, 4.324, 14.744], [-3.662, 5.175, 14.723], [2.443, 7.174, 14.933], [-0.926, 4.628, 14.814], [-3.369, 7.921, 14.886], [-2.622, 10.519, 14.915], [-0.601, 7.992, 14.906], [-4.06, 2.256, 14.936], [-1.348, 1.679, 14.825], [-4.995, 6.767, 16.796], [0.762, 5.9, 16.56], [-1.592, 9.259, 17.107], [0.121, 0.105, 16.548], [-2.433, 3.455, 16.779], [-2.068, 6.358, 16.733], [-4.548, 9.67, 16.788], [1.28, 8.827, 16.851], [-5.33, 3.903, 16.705], [0.449, 2.989, 16.578], [-3.717, 5.082, 18.694], [1.936, 4.296, 18.605], [-0.301, 7.405, 18.674], [-2.896, 11.095, 18.647], [-1.107, 1.798, 18.651], [-3.313, 7.94, 18.666], [2.541, 7.189, 18.616], [-4.084, 2.283, 18.724], [-6.669, 5.532, 18.654], [-0.783, 4.65, 18.672], [-5.038, 6.784, 20.513], [0.902, 5.947, 20.694], [-1.649, 9.244, 20.466], [0.036, 0.118, 20.614], [-2.429, 3.446, 20.625], [-2.032, 6.367, 20.559], [-4.544, 9.661, 20.384], [1.256, 8.835, 20.5], [-5.36, 3.802, 20.669], [0.435, 3.08, 20.731]]}}, {"contact_face": "(111)", "contact_strains_percent": [3.8, -0.1], "area_angstrom2": 86.3, "formula": "As51Ga26In31Pd54Sn17", "electron_barrier_eV": 0.06, "hole_barrier_eV": 0.46, "interface_energy_J_per_m2": 0.75, "k_mesh": [6, 2, 1], "largest_force_eV_per_angstrom": 0.061, "relaxation_settled": true, "thickest_mixed_layer_angstrom": 2.4, "contact_atoms": 71, "contact_atoms_over_3.6_angstrom_from_the_semiconductors": 43, "structure_from_the_learned_potential": {"lattice_angstrom": [[4.154, 4.154, 0.0], [-12.462, 8.308, 0.0], [3.28, -3.597, 45.82]], "species": ["Sn", "Pd", "Sn", "Pd", "Pd", "Pd", "Pd", "Pd", "Pd", "Sn", "Pd", "Pd", "Pd", "Pd", "As", "Sn", "In", "Pd", "Sn", "Pd", "Pd", "Pd", "Pd", "Pd", "In", "In", "In", "In", "Pd", "In", "As", "As", "As", "As", "As", "Ga", "Ga", "Ga", "Ga", "Ga", "As", "As", "As", "As", "As", "In", "In", "In", "In", "In", "As", "As", "As", "As", "As", "Ga", "Ga", "Ga", "Ga", "Ga", "As", "As", "As", "As", "As", "In", "In", "In", "In", "In", "As", "As", "As", "As", "As", "Ga", "Ga", "Ga", "Ga", "Ga", "As", "As", "As", "As", "As", "In", "In", "In", "In", "In", "As", "As", "As", "As", "As", "Ga", "Ga", "Ga", "Ga", "Ga", "As", "As", "As", "As", "As", "In", "In", "In", "In", "In", "As", "As", "As", "As", "As", "Ga", "Ga", "Ga", "Ga", "Ga", "As", "As", "As", "As", "As", "In", "In", "In", "In", "In", "Ga", "Pd", "Pd", "Pd", "Pd", "Pd", "Pd", "Pd", "Pd", "Sn", "Sn", "Sn", "Pd", "Pd", "Pd", "Sn", "Pd", "Pd", "Pd", "Pd", "Pd", "Pd", "Pd", "Sn", "Sn", "Pd", "Pd", "Pd", "Pd", "Pd", "Pd", "Sn", "Sn", "Sn", "Pd", "Pd", "Pd", "Pd", "Pd", "Pd", "Pd", "Pd", "Pd", "Sn", "Sn", "Sn", "Pd", "Pd", "Pd"], "cartesian_positions_angstrom": [[-5.497, 10.122, -19.692], [-10.34, 8.752, -19.627], [1.399, 3.181, -19.453], [-1.341, 3.835, -19.467], [-7.601, 8.0, -19.504], [-4.78, 7.392, -19.47], [0.757, 5.898, -19.415], [-0.668, 1.069, -19.45], [-6.819, 5.292, -19.457], [-4.146, 4.612, -19.294], [-2.015, 6.656, -19.342], [-8.124, 10.773, -19.352], [-9.909, 10.197, -17.305], [-9.521, 7.282, -17.302], [-7.748, 9.015, -17.265], [-0.827, 5.397, -17.226], [-4.109, 8.898, -17.239], [-2.9, 3.333, -17.154], [-11.99, 8.36, -17.212], [-6.356, 6.985, -17.143], [-0.176, 2.704, -17.051], [-3.633, 6.115, -16.972], [1.941, 4.664, -16.973], [-5.674, 4.021, -16.892], [-6.208, 10.328, -15.004], [1.888, 2.767, -14.936], [-2.027, 2.192, -14.899], [-6.049, 5.754, -14.814], [-4.518, 8.088, -14.803], [-2.093, 6.601, -14.706], [-8.368, 10.459, -13.446], [-8.243, 6.163, -13.3], [-0.002, 2.152, -13.211], [0.05, 6.231, -13.216], [-4.094, 6.135, -13.032], [-8.345, 8.387, -11.991], [-12.424, 8.299, -11.928], [-0.01, 4.179, -11.808], [-4.196, 8.319, -11.817], [-4.125, 4.031, -11.712], [-10.371, 8.316, -10.55], [2.12, 4.163, -10.522], [-6.303, 8.328, -10.536], [-2.101, 8.303, -10.453], [-2.044, 4.148, -10.4], [-10.37, 10.389, -8.92], [-6.237, 10.4, -8.916], [-6.253, 6.262, -8.908], [-2.049, 2.036, -8.86], [-2.093, 6.246, -8.84], [-8.322, 6.234, -7.3], [0.011, 6.229, -7.282], [-4.185, 6.238, -7.284], [-8.305, 10.388, -7.302], [0.033, 2.073, -7.288], [-8.308, 8.308, -5.92], [-4.154, 4.154, -5.92], [-4.154, 8.308, -5.92], [0.0, 0.0, -5.92], [0.0, 4.154, -5.92], [-10.385, 8.308, -4.557], [-6.231, 4.154, -4.557], [-6.231, 8.308, -4.557], [2.077, 4.154, -4.557], [-2.077, 4.154, -4.557], [-6.231, 10.385, -2.96], [-2.077, 6.231, -2.96], [-6.231, 6.231, -2.96], [-10.385, 10.385, -2.96], [-2.077, 2.077, -2.96], [-8.308, 6.231, -1.363], [0.0, 6.231, -1.363], [-4.154, 6.231, -1.363], [-8.308, 10.385, -1.363], [0.0, 2.077, -1.363], [-8.308, 8.308, 0.0], [-4.154, 4.154, 0.0], [-4.154, 8.308, 0.0], [0.0, 0.0, 0.0], [0.0, 4.154, 0.0], [-10.385, 8.308, 1.363], [-6.231, 4.154, 1.363], [-6.231, 8.308, 1.363], [2.077, 4.154, 1.363], [-2.077, 4.154, 1.363], [-6.231, 10.385, 2.96], [-2.077, 6.231, 2.96], [-6.231, 6.231, 2.96], [-10.385, 10.385, 2.96], [-2.077, 2.077, 2.96], [-8.308, 6.231, 4.557], [0.0, 6.231, 4.557], [-4.154, 6.231, 4.557], [-8.308, 10.385, 4.557], [0.0, 2.077, 4.557], [-8.308, 8.308, 5.92], [-4.154, 4.154, 5.92], [-4.154, 8.308, 5.92], [0.0, 0.0, 5.92], [0.0, 4.154, 5.92], [-10.391, 8.317, 7.288], [-6.226, 4.139, 7.292], [-6.229, 8.296, 7.267], [2.07, 4.178, 7.305], [-2.073, 4.13, 7.311], [-6.217, 10.37, 8.846], [-6.238, 6.231, 8.865], [2.035, 2.094, 8.88], [-2.046, 6.215, 8.891], [-2.093, 2.074, 8.952], [-8.307, 10.364, 10.411], [-4.151, 6.223, 10.446], [-8.313, 6.226, 10.458], [0.002, 2.058, 10.56], [-0.022, 6.249, 10.588], [-4.115, 8.284, 11.79], [-8.362, 8.323, 11.787], [-8.241, 12.368, 11.836], [-4.213, 4.233, 11.905], [-0.013, 4.144, 11.937], [-6.241, 8.315, 13.078], [2.157, 3.948, 13.204], [-6.301, 4.307, 13.296], [-10.342, 8.187, 13.29], [-2.162, 4.304, 13.317], [-6.82, 6.492, 14.826], [-5.729, 10.169, 14.827], [-10.192, 10.221, 14.994], [-2.154, 6.461, 14.992], [-0.989, 1.155, 15.162], [-3.062, 3.314, 15.364], [-8.332, 6.28, 17.028], [-6.2, 8.362, 17.047], [-0.594, 7.02, 17.108], [0.718, 1.522, 17.164], [-8.969, 9.116, 17.211], [2.773, 3.527, 17.229], [-3.411, 7.689, 17.181], [-2.667, 4.964, 17.219], [-5.417, 5.621, 17.307], [-6.995, 11.214, 17.336], [0.054, 4.257, 17.364], [-2.062, 2.19, 17.335], [-5.73, 10.019, 19.422], [-7.137, 5.213, 19.433], [-7.8, 7.925, 19.406], [-5.049, 7.283, 19.475], [-10.609, 8.647, 19.515], [-4.345, 4.456, 19.494], [1.184, 3.076, 19.566], [0.484, 5.861, 19.57], [-8.52, 10.691, 19.596], [-1.583, 3.789, 19.576], [-2.249, 6.6, 19.487], [-0.868, 0.989, 19.564], [-12.165, 8.156, 21.861], [-6.645, 6.771, 21.76], [-1.094, 5.381, 21.806], [1.685, 4.679, 21.838], [-9.395, 7.49, 21.733], [-3.867, 6.071, 21.724], [-10.103, 10.234, 21.874], [-4.577, 8.87, 21.762], [-3.158, 3.295, 21.802], [-0.391, 2.614, 21.846], [-7.28, 9.527, 21.789], [-5.967, 4.011, 21.746], [-8.926, 9.08, 24.064], [-3.439, 7.678, 23.985], [-1.986, 2.147, 24.1], [0.755, 1.478, 24.164], [-6.178, 8.313, 24.118], [-0.601, 6.994, 24.011], [-6.858, 11.13, 24.061], [-5.457, 5.621, 24.011], [0.097, 4.23, 24.116], [2.852, 3.552, 24.179], [-8.31, 6.304, 24.027], [-2.715, 4.887, 24.027]]}, "structure_relaxed_in_r2scan": {"lattice_angstrom": [[4.154, 4.154, 0.0], [-12.462, 8.308, 0.0], [3.291, -3.579, 45.823]], "species": ["Sn", "Pd", "Sn", "Pd", "Pd", "Pd", "Pd", "Pd", "Pd", "Sn", "Pd", "Pd", "Pd", "Pd", "As", "Sn", "In", "Pd", "Sn", "Pd", "Pd", "Pd", "Pd", "Pd", "In", "In", "In", "In", "Pd", "In", "As", "As", "As", "As", "As", "Ga", "Ga", "Ga", "Ga", "Ga", "As", "As", "As", "As", "As", "In", "In", "In", "In", "In", "As", "As", "As", "As", "As", "Ga", "Ga", "Ga", "Ga", "Ga", "As", "As", "As", "As", "As", "In", "In", "In", "In", "In", "As", "As", "As", "As", "As", "Ga", "Ga", "Ga", "Ga", "Ga", "As", "As", "As", "As", "As", "In", "In", "In", "In", "In", "As", "As", "As", "As", "As", "Ga", "Ga", "Ga", "Ga", "Ga", "As", "As", "As", "As", "As", "In", "In", "In", "In", "In", "As", "As", "As", "As", "As", "Ga", "Ga", "Ga", "Ga", "Ga", "As", "As", "As", "As", "As", "In", "In", "In", "In", "In", "Ga", "Pd", "Pd", "Pd", "Pd", "Pd", "Pd", "Pd", "Pd", "Sn", "Sn", "Sn", "Pd", "Pd", "Pd", "Sn", "Pd", "Pd", "Pd", "Pd", "Pd", "Pd", "Pd", "Sn", "Sn", "Pd", "Pd", "Pd", "Pd", "Pd", "Pd", "Sn", "Sn", "Sn", "Pd", "Pd", "Pd", "Pd", "Pd", "Pd", "Pd", "Pd", "Pd", "Sn", "Sn", "Sn", "Pd", "Pd", "Pd"], "cartesian_positions_angstrom": [[-5.5, 10.094, -19.686], [-10.366, 8.774, -19.679], [1.37, 3.176, -19.442], [-1.35, 3.829, -19.488], [-7.644, 7.974, -19.504], [-4.781, 7.399, -19.467], [0.757, 5.909, -19.422], [-0.678, 1.073, -19.476], [-6.828, 5.275, -19.467], [-4.148, 4.618, -19.269], [-2.025, 6.651, -19.361], [-8.116, 10.769, -19.324], [-9.92, 10.176, -17.297], [-9.529, 7.32, -17.345], [-7.74, 8.991, -17.252], [-0.841, 5.373, -17.26], [-4.104, 8.932, -17.217], [-2.893, 3.335, -17.147], [-11.992, 8.376, -17.226], [-6.339, 6.951, -17.165], [-0.174, 2.707, -17.055], [-3.638, 6.152, -16.964], [1.957, 4.674, -16.976], [-5.683, 4.0, -16.903], [-6.149, 10.4, -15.017], [1.868, 2.776, -14.933], [-2.041, 2.208, -14.88], [-6.039, 5.735, -14.826], [-4.541, 8.055, -14.808], [-2.11, 6.581, -14.709], [-8.35, 10.47, -13.444], [-8.228, 6.161, -13.27], [-0.011, 2.152, -13.177], [0.03, 6.222, -13.186], [-4.106, 6.138, -13.0], [-8.34, 8.387, -11.995], [-12.418, 8.291, -11.92], [-0.013, 4.171, -11.786], [-4.202, 8.321, -11.787], [-4.134, 4.031, -11.703], [-10.365, 8.321, -10.544], [2.121, 4.16, -10.514], [-6.311, 8.335, -10.517], [-2.099, 8.3, -10.431], [-2.053, 4.143, -10.388], [-10.368, 10.388, -8.919], [-6.236, 10.409, -8.913], [-6.253, 6.261, -8.898], [-2.042, 2.035, -8.854], [-2.093, 6.239, -8.829], [-8.323, 6.234, -7.288], [0.014, 6.226, -7.274], [-4.185, 6.238, -7.272], [-8.304, 10.39, -7.293], [0.036, 2.072, -7.277], [-8.308, 8.308, -5.92], [-4.154, 4.154, -5.92], [-4.154, 8.308, -5.92], [0.0, 0.0, -5.92], [0.0, 4.154, -5.92], [-10.385, 8.308, -4.557], [-6.231, 4.154, -4.557], [-6.231, 8.308, -4.557], [2.077, 4.154, -4.557], [-2.077, 4.154, -4.557], [-6.231, 10.385, -2.96], [-2.077, 6.231, -2.96], [-6.231, 6.231, -2.96], [-10.385, 10.385, -2.96], [-2.077, 2.077, -2.96], [-8.308, 6.231, -1.363], [0.0, 6.231, -1.363], [-4.154, 6.231, -1.363], [-8.308, 10.385, -1.363], [0.0, 2.077, -1.363], [-8.308, 8.308, 0.0], [-4.154, 4.154, 0.0], [-4.154, 8.308, 0.0], [0.0, 0.0, 0.0], [0.0, 4.154, 0.0], [-10.385, 8.308, 1.363], [-6.231, 4.154, 1.363], [-6.231, 8.308, 1.363], [2.077, 4.154, 1.363], [-2.077, 4.154, 1.363], [-6.231, 10.385, 2.96], [-2.077, 6.231, 2.96], [-6.231, 6.231, 2.96], [-10.385, 10.385, 2.96], [-2.077, 2.077, 2.96], [-8.308, 6.231, 4.557], [0.0, 6.231, 4.557], [-4.154, 6.231, 4.557], [-8.308, 10.385, 4.557], [0.0, 2.077, 4.557], [-8.308, 8.308, 5.92], [-4.154, 4.154, 5.92], [-4.154, 8.308, 5.92], [0.0, 0.0, 5.92], [0.0, 4.154, 5.92], [-10.391, 8.32, 7.28], [-6.225, 4.14, 7.285], [-6.228, 8.295, 7.259], [2.069, 4.182, 7.292], [-2.071, 4.137, 7.298], [-6.219, 10.369, 8.838], [-6.226, 6.23, 8.866], [2.036, 2.101, 8.871], [-2.035, 6.216, 8.892], [-2.088, 2.081, 8.945], [-8.31, 10.369, 10.396], [-4.138, 6.227, 10.444], [-8.311, 6.222, 10.442], [0.003, 2.071, 10.544], [-0.008, 6.264, 10.577], [-4.114, 8.289, 11.795], [-8.363, 8.32, 11.769], [-8.238, 12.381, 11.815], [-4.202, 4.241, 11.914], [-0.013, 4.162, 11.918], [-6.251, 8.32, 13.042], [2.166, 3.949, 13.168], [-6.3, 4.343, 13.292], [-10.345, 8.175, 13.255], [-2.134, 4.316, 13.314], [-6.854, 6.538, 14.849], [-5.73, 10.149, 14.824], [-10.178, 10.214, 14.964], [-2.171, 6.495, 14.996], [-0.999, 1.112, 15.173], [-3.08, 3.273, 15.332], [-8.361, 6.278, 17.052], [-6.173, 8.345, 17.023], [-0.587, 7.008, 17.117], [0.734, 1.513, 17.143], [-8.968, 9.141, 17.187], [2.754, 3.53, 17.249], [-3.398, 7.691, 17.186], [-2.697, 4.938, 17.193], [-5.436, 5.656, 17.358], [-7.024, 11.162, 17.374], [0.037, 4.248, 17.425], [-2.057, 2.196, 17.337], [-5.748, 9.991, 19.444], [-7.161, 5.202, 19.461], [-7.8, 7.927, 19.38], [-5.047, 7.283, 19.508], [-10.606, 8.64, 19.479], [-4.351, 4.441, 19.508], [1.179, 3.063, 19.587], [0.492, 5.854, 19.588], [-8.54, 10.672, 19.644], [-1.607, 3.788, 19.591], [-2.252, 6.591, 19.483], [-0.862, 0.992, 19.574], [-12.139, 8.17, 21.849], [-6.642, 6.774, 21.765], [-1.093, 5.371, 21.816], [1.697, 4.682, 21.839], [-9.369, 7.526, 21.695], [-3.856, 6.055, 21.726], [-10.113, 10.229, 21.906], [-4.577, 8.866, 21.795], [-3.164, 3.294, 21.834], [-0.402, 2.616, 21.848], [-7.251, 9.532, 21.823], [-5.98, 3.996, 21.753], [-8.912, 9.078, 24.076], [-3.45, 7.658, 23.992], [-1.978, 2.148, 24.115], [0.755, 1.476, 24.165], [-6.188, 8.269, 24.165], [-0.619, 6.985, 24.017], [-6.863, 11.136, 24.047], [-5.456, 5.61, 23.99], [0.102, 4.23, 24.118], [2.864, 3.557, 24.169], [-8.341, 6.304, 23.991], [-2.725, 4.88, 24.042]]}}], "notes_on_the_results": {"notes": ["in cell 1 the two interfaces together are rich in the semiconductor's anions, as the search could choose among a face's endings and add atoms; a real contact with fewer to draw on could have another barrier", "the chemical potentials given are in the middle of the range that the two crystals allow; the search could add or remove atoms at those, as if from a reservoir, and the interface energy includes what that gained; had the two crystals been their only source, with pure elements left over, the same cells would give about 1.2 J/m², or less if those elements reacted in turn", "at electron barriers under 0.17 eV the Fermi level is inside r²SCAN's own conduction band, whose electrons may hold the barrier up", "in 3 of its 4 cells the two crystals have mixed, so the interface isn't abrupt: the barrier there is that of the mixed layer found, and not of the contact's own crystal and face, and the interface energy includes the heat of that reaction, as far as this thin cell and short search let it go", "the calculated gap is 0.2 to 0.4 eV narrower than the measured one"]}, "run_times": ["structure search with the learned potential PET-MAD, 4 runs (123 to 179 atoms): 599 to 755 s each on 16 vCPUs (AMD EPYC).", "r²SCAN relaxation in our DFT code, 3 runs (123 to 161 atoms): 157 to 261 s each on 16 vCPUs (AMD EPYC, Intel Xeon).", "r²SCAN single point in our DFT code (132 atoms): 239 s on 60 vCPUs (AMD EPYC).", "r²SCAN single point in our DFT code (123 atoms): 144 s on 16 vCPUs (Intel Xeon).", "r²SCAN single point in our DFT code, 2 runs (161 to 179 atoms): 268 to 280 s each on 60 vCPUs (AMD EPYC).", "r²SCAN relaxation in our DFT code (179 atoms): 155 s on 60 vCPUs (AMD EPYC)."]}